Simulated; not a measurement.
{"formula": "Si", "space_group": "P6_3/mmc", "property": "point defect", "of": {"defect": "C on Si's site"}, "method": {"name": "HSE06 supercell at one k-point, with the atoms held where r²SCAN left them after a search in PBEsol, and corrected for its size", "program": "VASP 6.6.1, with our DFT code for the band gap and the permittivities, and pydefect 0.10.1 for the correction", "known_error": "This sort of defect wasn't checked systematically, but donors' levels deeper than 0.1 eV were 0.3 eV from measured ones on average, and anion vacancies' 0.5 eV."}, "notes": ["Charges from +2 to −2 were calculated, in a supercell of 48 atoms whose images lie 9.9 Å apart. There, at one mean-value k-point, away from Γ, VASP relaxed 14 defect structures with PBEsol, and then, with r²SCAN, the best at each charge that the defect held. A relaxation stops, often at its first step in the second functional, once it is predicted to gain under 4 meV more in the first or 8 meV in the second, and that gain is counted. One that runs out of steps may have up to 50 meV left. The size correction (after Kumagai and Oba) uses a static permittivity of 11.4 to 12.3 by axis.", "VASP then ran HSE06 on one of the defect's structures and on the perfect cell, with the atoms held. Those are the states that were stable in r²SCAN or might become so, and the hybrid hasn't tested any other charge. The valence-band top is the perfect cell's highest level, moved by r²SCAN's step from its k-point to the true top, and the gap of 1.0 eV is HSE06's by our DFT code.", "Only the nearest neighbours are listed, so longer bonds may be left out."], "caution": "The crystal's structure or ground state is in some doubt; see the notes after the results.", "values": {"host_band_gap_eV": 0.97, "stable_charges": [0], "transition_levels": []}, "structure": {"cell": {"a": 3.833, "c": 6.341}, "sites": [["Si", "4f", "1/3", "2/3", 0.0631]], "relaxed_in": "r²SCAN", "starting_structure": "a calculated one from the Materials Project"}, "ground_state": {"method": "r²SCAN", "program": "our DFT code", "energy_above_hull_meV_per_atom": 13, "magnetic_order": "none"}, "notes_on_the_results": {"notes": ["The defect is neutral at every Fermi level, with no level found in the gap. No positive state was found to be stable in the gap. No negative state was found to be stable in the gap.", "Counting from the valence-band top, the study from r²SCAN's energies, in the same gap, has no level in the gap.", "At a charge of 0, it has 4 Si at 1.99 to 2.03 Å, where Si had 4 Si at 2.36 Å.", "The remaining notes are on the crystal's structure and ground state.", "Another structure of this formula, a measured one (COD 4104917) in space group Fd-3m, lies 13 meV per atom below the crystal.", "At its size, the gap in r²SCAN is typically 20 to 40% too narrow, by our tests, and can be under half the real one."]}, "run_times": {"this_property": ["Our DFT code, r²SCAN single point (4 atoms, 144 k-points): 10 s on 4 vCPUs (Intel Xeon).", "Our DFT code, HSE06 single point with band energies (4 atoms, 245 k-points, bands at 2 k-points): 12 s on 16 vCPUs (AMD EPYC).", "Our DFT code, r²SCAN single point with band energies (4 atoms, 320 k-points, bands at 4 k-points): 13 s on 4 vCPUs (Intel Xeon).", "Our DFT code, r²SCAN DFPT Γ-point phonons, permittivity and Born charges with their ground state (4 atoms, 320 k-points, 1,568-point k-mesh for the density and further k-points of its own for the field's response): 2.9 min on 4 vCPUs (Intel Xeon).", "pydefect, finite-size charge corrections, 14 runs: 2 to 3 s each on 4 vCPUs, summing to 29 s.", "Its runs, timed or not, include those on the perfect crystal, and the semilocal search for the defect's structures."]}}